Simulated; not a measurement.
{"formula": "AgBiAuSe3", "space_group": "P2_1/m", "property": "Bader charges", "method": {"name": "r²SCAN+rVV10, with Bader's analysis of the density", "program": "our DFT code", "known_error": "In our tests on over 100 crystals, our DFT code's and VASP's mean charges of an element differed by 0.01 e in the median, and by about 0.3 e at most, in perchlorates, where our DFT code's match a calculation with all the electrons."}, "notes": ["Sites are numbered by element in the order of the structure's list, and are given only where an element's atoms differ by 0.05 e or more.", "A Bader charge is not an oxidation state: in a salt it's usually smaller, and in an alloy it also counts how the atoms share the space.", "Our own script averages the atoms' charges, and gives any maximum of the density on a bond between two like atoms of a non-metal or metalloid to those atoms.", "Electrons between the atoms, as in an electride, count as an atom's unless the density has a maximum there.", "The values leave out spin–orbit coupling."], "structure": {"cell": {"a": 8.04, "b": 4.117, "c": 9.01, "beta": 101.61}, "sites": [["Ag", "2e", 0.159, 0.25, 0.1626], ["Bi", "2e", 0.6713, 0.25, 0.1746], ["Au", "2e", 0.6112, 0.25, 0.5122], ["Se", "2e", 0.0891, 0.25, 0.8624], ["Se", "2e", 0.2085, 0.25, 0.459], ["Se", "2e", 0.6008, 0.25, 0.8614]], "relaxed_in": "r²SCAN+rVV10", "starting_structure": "a calculated one from the Alexandria database"}, "values": {"mean_charges_e": {"Ag": 0.42, "Bi": 1.07, "Au": 0.0, "Se": -0.5}, "charges_of_unlike_sites_e": {"Se1": -0.6, "Se2": -0.23, "Se3": -0.66}, "mean_basin_volumes_Å3": {"Ag": 18.4, "Bi": 24.1, "Au": 21.9, "Se": 27.2}}, "ground_state": {"method": "r²SCAN+rVV10", "program": "our DFT code", "energy_above_hull_meV_per_atom": 85, "magnetic_order": "none"}, "run_times": {"this_property": ["Our DFT code, r²SCAN+rVV10 single point with Bader charges (12 atoms, 288 k-points): 31 s on 16 vCPUs (Intel Xeon)."]}}